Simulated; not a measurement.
{"formula": "CdMn2O4", "space_group": "I4_1/amd", "property": "infrared spectrum", "method": {"name": "r²SCAN+U (U = 1.7 eV on Mn), from the harmonic vibrations at Γ and the Born charges, with those charges from Berry phases, and with the electronic permittivity in HSE06", "program": "dft", "known_error": "In our tests of r²SCAN on 200 measured infrared and Raman lines of 41 crystals, half of the frequencies were within 1.6% and nine in ten within 7%, soft ones worst, but no intensity was compared with a measurement; none of those tests was on a magnet."}, "notes": ["In our tests HSE06's electronic permittivity was 5% below the measured one in MnO, and 7 to 25% below PBEsol+U's in four oxides.", "By symmetry, the optical modes are 2A1g + 3B1g + B2g + 4Eg, seen in Raman spectra alone; 4A2u + 6Eu, seen in infrared spectra alone; and 2A1u + A2g + 2B1u + 4B2u, seen in neither.", "Only a few kinds of bond are examined in naming a mode's motion, so it may also stretch others.", "The magnetic order has less symmetry than the atoms, and the modes are averaged over its domains, so any splitting that it causes is left out.", "The lines are at their harmonic, transverse frequencies. Stability away from Γ wasn't calculated. Intensities are areas, averaged over directions and for a mole of the formula as it's written. A relative one has the largest as 100, and is null where symmetry forbids the line. Brackets give the direction of the field that is absorbed. Only the main shares of the kinetic energy are given.", "The remaining notes are on the crystal's structure and ground state.", "In our tests on oxides, the gap in r²SCAN with a U missed measured ones by 0.5 eV on average, and was about as often too wide as too narrow.", "r²SCAN+U can choose the wrong magnetic order, or give one to a crystal that really has none."], "caution": "The crystal's structure or ground state is in some doubt; see the notes after the results.", "structure": {"origin_choice": 2, "cell": {"a": 5.837, "c": 9.866}, "sites": [["Cd", "4a", 0, 0.75, 0.125], ["Mn", "8d", 0, 0, 0.5], ["O", "16h", 0, 0.0335, 0.2656]], "relaxed_in": "r²SCAN+U (U = 1.7 eV on Mn)", "starting_structure": "a calculated one from the Materials Project"}, "values": {"infrared_active_lines": 10, "strongest_line_cm-1": 476, "its_intensity_km_per_mol": 2730, "total_intensity_km_per_mol": 4756, "highest_polar_longitudinal_frequency_cm-1": 702, "lines": [{"frequency_cm-1": 103, "symmetry": "Eu (⊥ c)", "relative_intensity": 2, "raman_active": false, "kinetic_energy": "Mn 43%, Cd 36%, O 21%"}, {"frequency_cm-1": 111, "symmetry": "Eg", "relative_intensity": null, "raman_active": true, "kinetic_energy": "Cd 94%"}, {"frequency_cm-1": 132, "symmetry": "B1g", "relative_intensity": null, "raman_active": true, "kinetic_energy": "Cd 90%"}, {"frequency_cm-1": 147, "symmetry": "Eu (⊥ c)", "relative_intensity": 0, "raman_active": false, "kinetic_energy": "Mn 80%"}, {"frequency_cm-1": 152, "symmetry": "A2u (∥ c)", "relative_intensity": 0, "raman_active": false, "kinetic_energy": "Cd 50%, Mn 47%"}, {"frequency_cm-1": 182, "symmetry": "B2u", "relative_intensity": null, "raman_active": false, "kinetic_energy": "Mn 94%"}, {"frequency_cm-1": 205, "symmetry": "Eu (⊥ c)", "relative_intensity": 4, "raman_active": false, "kinetic_energy": "Mn 53%, O 40%", "motion": "stretches Mn–O"}, {"frequency_cm-1": 222, "symmetry": "B1u", "relative_intensity": null, "raman_active": false, "kinetic_energy": "Mn 78%, O 22%"}, {"frequency_cm-1": 274, "symmetry": "A1u", "relative_intensity": null, "raman_active": false, "kinetic_energy": "Mn 89%"}, {"frequency_cm-1": 279, "symmetry": "Eg", "relative_intensity": null, "raman_active": true, "kinetic_energy": "O 96%", "motion": "stretches Mn–O"}, {"frequency_cm-1": 283, "symmetry": "A2u (∥ c)", "relative_intensity": 29, "raman_active": false, "kinetic_energy": "O 73%, Mn 24%", "motion": "stretches Mn–O"}, {"frequency_cm-1": 326, "symmetry": "A1g", "relative_intensity": null, "raman_active": true, "kinetic_energy": "O 100%", "motion": "stretches Mn–O"}, {"frequency_cm-1": 353, "symmetry": "B1g", "relative_intensity": null, "raman_active": true, "kinetic_energy": "O 91%"}, {"frequency_cm-1": 354, "symmetry": "A2g", "relative_intensity": null, "raman_active": false, "kinetic_energy": "O 100%", "motion": "stretches Mn–O"}, {"frequency_cm-1": 370, "symmetry": "Eu (⊥ c)", "relative_intensity": 4, "raman_active": false, "kinetic_energy": "O 68%, Mn 25%"}, {"frequency_cm-1": 370, "symmetry": "B2u", "relative_intensity": null, "raman_active": false, "kinetic_energy": "Mn 50%, O 50%"}, {"frequency_cm-1": 383, "symmetry": "B2g", "relative_intensity": null, "raman_active": true, "kinetic_energy": "O 100%", "motion": "stretches Mn–O"}, {"frequency_cm-1": 385, "symmetry": "A2u (∥ c)", "relative_intensity": 5, "raman_active": false, "kinetic_energy": "Mn 76%, O 17%"}, {"frequency_cm-1": 455, "symmetry": "B1u", "relative_intensity": null, "raman_active": false, "kinetic_energy": "O 78%, Mn 22%", "motion": "stretches Mn–O"}, {"frequency_cm-1": 469, "symmetry": "B2u", "relative_intensity": null, "raman_active": false, "kinetic_energy": "O 53%, Mn 47%"}, {"frequency_cm-1": 472, "symmetry": "Eg", "relative_intensity": null, "raman_active": true, "kinetic_energy": "O 97%"}, {"frequency_cm-1": 476, "symmetry": "Eu (⊥ c)", "relative_intensity": 100, "raman_active": false, "kinetic_energy": "O 66%, Mn 34%", "motion": "stretches Mn–O"}, {"frequency_cm-1": 501, "symmetry": "A1u", "relative_intensity": null, "raman_active": false, "kinetic_energy": "O 89%", "motion": "stretches Mn–O"}, {"frequency_cm-1": 559, "symmetry": "Eg", "relative_intensity": null, "raman_active": true, "kinetic_energy": "O 100%", "motion": "stretches Mn–O"}, {"frequency_cm-1": 595, "symmetry": "A2u (∥ c)", "relative_intensity": 2, "raman_active": false, "kinetic_energy": "O 84%", "motion": "stretches Mn–O"}, {"frequency_cm-1": 596, "symmetry": "Eu (⊥ c)", "relative_intensity": 29, "raman_active": false, "kinetic_energy": "O 73%, Mn 27%", "motion": "stretches Mn–O"}, {"frequency_cm-1": 620, "symmetry": "B1g", "relative_intensity": null, "raman_active": true, "kinetic_energy": "O 98%"}, {"frequency_cm-1": 644, "symmetry": "B2u", "relative_intensity": null, "raman_active": false, "kinetic_energy": "O 91%", "motion": "stretches Mn–O"}, {"frequency_cm-1": 663, "symmetry": "A1g", "relative_intensity": null, "raman_active": true, "kinetic_energy": "O 100%"}]}, "ground_state": {"method": "r²SCAN+U", "program": "dft", "energy_above_hull_meV_per_atom": 0, "magnetic_order": "antiferromagnetic"}, "notes_on_the_results": {"notes": ["The Born charges, as means over directions and each element's atoms, are 2.44 for Cd, 3.05 for Mn and −2.13 for O. A line's dipole needn't follow from the mean Born charges, since their principal values run from 2.14 to 4.80 for Mn and from −2.63 to −1.69 for O.", "The remaining notes are on the crystal's structure and ground state.", "Learned potentials relaxed some other structures of this formula and put them higher, and DFT didn't calculate them, so one may still be lower.", "In its magnetic order, a distortion strains the crystal by up to 0.6%, which is averaged out in the structure that is given."]}, "run_times": {"this_property": ["r²SCAN+U finite-difference Γ-point phonons with their ground state (14 atoms, 5×5×5 k-mesh, spin-polarised): 7.8 min on 16 vCPUs (Intel Xeon).", "r²SCAN+U single point with Berry-phase polarisation, 12 runs (14 atoms, 5×5×5 k-mesh, spin-polarised): 16 to 44 s each on 16 vCPUs, summing to 6.6 min.", "HSE06 single point (14 atoms, 3×3×3 k-mesh, spin-polarised): 85 s on 16 vCPUs (Intel Xeon).", "HSE06 DFPT permittivity and Born charges with their ground state (14 atoms, 3×3×3 k-mesh, further k-points of its own for the field's response, spin-polarised): 4.2 min on 16 vCPUs (AMD EPYC).", "Together these used 5.3 vCPU-hours."]}}